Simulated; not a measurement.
{"formula": "YNiSb", "space_group": "F-43m", "property": "relaxed structure and ground state", "method": {"name": "rev-vdW-DF2", "program": "VASP 6.6.1", "in_general": "The crystal is relaxed with density functional theory in VASP, a plane-wave PAW code, using rev-vdW-DF2, a nonlocal van der Waals functional, with spin. DFT starts from a learned potential's guess (PET-MAD or PET-OMat) where that lies near the starting structure, and from the starting structure too where the guess goes far. A few collinear magnetic orders are tried wherever a moment survives, and the relaxation keeps the starting symmetry unless such an order lowers it. All this is at 0 K, for perfectly ordered crystals, without zero-point energy, spin–orbit coupling or a Hubbard U. VASP gives the energies, forces and stresses, and our own optimiser moves the atoms and the cell, with the stress corrected for the finite cutoff."}, "structure": {"cell": {"a": 6.325}, "sites": [["Y", "4a", 0, 0, 0], ["Ni", "4c", 0.25, 0.25, 0.25], ["Sb", "4b", 0.5, 0.5, 0.5]], "relaxed_in": "rev-vdW-DF2", "starting_structure": "a measured one from the Crystallography Open Database", "before_relaxation": {"space_group": "F-43m", "cell": {"a": 6.312}, "sites": [["Y", "4a", 0, 0, 0], ["Ni", "4c", 0.25, 0.25, 0.25], ["Sb", "4b", 0.5, 0.5, 0.5]]}}, "values": {"volume_Å3_per_atom": 21.08, "density_g_per_cm3": 7.07, "formation_energy_eV_per_atom": -0.934, "band_gap_eV": 0.28, "least_direct_gap_eV": 1.17, "magnetic_order": "none"}, "measured": ["Measured at an unlisted temperature: a = 6.312 Å (Proc. Rare Earth Res. Conf., 11th 2, 642, 1974; COD 1523479). The relaxed volume is 0.6% larger."], "notes_on_the_results": {"notes": ["Relaxed YNiSb: space group F-43m, 3 atoms in the primitive cell, 21.08 Å³ per atom, 7.07 g/cm³", "Neighbours: Y has 4 Ni at 2.74 Å and 6 Sb at 3.16 Å. Ni has 4 Sb at 2.74 Å and 4 Y at 2.74 Å. Sb has 4 Ni at 2.74 Å and 6 Y at 3.16 Å.", "Formation energy: −0.934 eV per atom, from hcp Y (space group P6_3/mmc), ferromagnetic fcc Ni (space group Fm-3m) and rhombohedral Sb (space group R-3m).", "Magnetism: no moments survive from a start with parallel spins.", "Band gap (rev-vdW-DF2): 0.28 eV, indirect, from Γ to X. The least direct gap is 1.17 eV, at a point near k = (0.17, 0.06, 0). Here k is in the reciprocal axes of the conventional cell."]}, "run_times": {"this_calculation": ["VASP, rev-vdW-DF2 single point, 5 runs (3 atoms): from 24 s (5×5×5 k-mesh, spin-polarised, light settings) to 33 s (5×5×5 k-mesh, light settings) on 16 vCPUs, summing to 2.4 min.", "The learned potential PET-OMat, finite-difference Hessian to precondition DFT's relaxation (3 atoms): 4 s on 4 vCPUs (AMD EPYC).", "VASP, rev-vdW-DF2 relaxation (3 atoms, 5×5×5 k-mesh, 3 steps): 50 s on 16 vCPUs (AMD EPYC).", "VASP, rev-vdW-DF2 single point with band energies (3 atoms, 7×7×7 k-mesh, bands at 99 k-points): 56 s on 16 vCPUs (AMD EPYC).", "Together these used 66 vCPU-minutes."]}}